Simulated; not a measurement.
{"formula": "Rb6HgSe4", "space_group": "P6_3mc", "property": "refractive index and optical absorption", "method": {"name": "r²SCAN+rVV10 by independent particles, moved to HSE06's gap, without excitons, local fields, phonons or spin–orbit coupling", "program": "dft", "known_error": "In our tests on 54 crystals with direct gaps over 1.2 eV, it missed the refractive index measured below the gap by 3% on average, while Abbe numbers were about a quarter too high, and absorption near the edge was often only half the measured."}, "notes": ["If p, d or f levels of Hg form a band edge, spin–orbit coupling mixes them, which can shrink the spread between polarisations.", "The onsets share the error of HSE06's gap. In our tests on 150 semiconductors to which it gave 1 to 4 eV, HSE06 missed the measured gap by 0.3 eV on average, and was up to about 1 eV too narrow in ionic ones.", "The remaining notes are on the crystal's structure and ground state.", "The gap in r²SCAN+rVV10 is typically 20 to 30% too narrow, by our tests."], "caution": "Some of these results are doubtful; see the notes after them.", "values": {"refractive_index_at_long_wavelengths": 2.04, "electronic_permittivity": 4.17, "refractive_index_at_589_nm": 2.26, "refractive_index_at_589_nm_by_polarisation": {"across c": 2.25, "along c": 2.27}, "birefringence_at_long_wavelengths": 0.013, "birefringence_at_589_nm": 0.02, "abbe_number": null, "onset_of_direct_absorption_at_1_per_μm_eV": 2.26, "onset_above_band_gap_eV": 0.07, "onset_of_direct_absorption_at_10_per_μm_eV": 2.95, "direct_absorption_at_589_nm_per_μm": 0, "efficiency_of_an_ideal_solar_cell_0.5_μm_thick_by_direct_absorption_percent": 17.0}, "structure": {"cell": {"a": 10.73, "c": 8.102}, "sites": [["Rb", "6c", 0.1494, 0.8506, 0], ["Rb", "6c", 0.4756, 0.5244, 0.3185], ["Hg", "2b", "1/3", "2/3", 0.6949], ["Se", "2b", "1/3", "2/3", 0.0345], ["Se", "6c", 0.1931, 0.8069, 0.595]], "relaxed_in": "r²SCAN+rVV10", "starting_structure": "a calculated one from the Materials Project"}, "ground_state": {"method": "r²SCAN+rVV10", "program": "dft", "energy_above_hull_meV_per_atom": 0, "magnetic_order": "none"}, "notes_on_the_results": {"notes": ["Every transition is moved up by 0.56 eV, which makes the least direct gap 2.19 eV, as in HSE06. That is also its band gap.", "The transition across r²SCAN+rVV10's least direct gap, at Γ, is allowed: its Kane energy 2|p|²/m is 1.16 eV, as a mean over polarisations (0.00 across c and 3.5 along c). Another strong transition lies only 0.14 eV higher, and isn't counted.", "Some polarisation reaches 1 per μm at 2.20 eV, and at 2.34 eV all of them do, a spread of 0.14 eV. By axis, it is first reached at 2.34 eV across c and 2.20 eV along c.", "Up to 9 eV, the mean ε₂, smoothed by 0.1 eV, has peaks of 3.8 at 3.5 eV, 2.8 at 4.6 eV and 5.5 at 5.5 eV.", "The mean index rises by 0.1886 from 656 to 486 nm, for an Abbe number of 6.7, which doesn't count, since the crystal absorbs at or near those wavelengths.", "Sunlight (AM1.5G) offers 10.8 mA/cm² above the band gap of 2.19 eV, of which a film 500 nm thick on a mirror, with no reflection at its front, absorbs 9.8. With only the radiative loss of a perfect absorber with that gap, a film's efficiency would be 17.0%.", "Spin–orbit coupling, which is left out, narrows the least direct gap by 0.09 eV, and may move the onsets by as much. The absorption at 589 nm could then be much stronger."]}, "run_times": {"this_property": ["HSE06 single point with band energies (22 atoms, 3×3×3 k-mesh, bands at 4 k-points): 68 s on 32 vCPUs (AMD EPYC).", "r²SCAN+rVV10 single point with independent-particle optics (22 atoms, 36 k-points, 274 bands, k·p interpolation between the k-points): 3.0 min on 4 vCPUs (AMD EPYC).", "r²SCAN+rVV10 single point with independent-particle optics (22 atoms, 36 k-points, 1 k-point for the optics, 46 empty bands): 1.9 min on 4 vCPUs (AMD EPYC).", "Together these used 56 vCPU-minutes."]}}